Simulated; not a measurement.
{"formula": "Mg2ZrPt3", "space_group": "P-3m1", "property": "orbital make-up of the electronic states", "method": {"name": "r²SCAN, with Löwdin's projections of the states", "program": "our DFT code", "known_error": "In our tests on 61 crystals, our DFT code and VASP agreed within 0.05 eV on a centre and 1 point on a share nine times in ten, but another choice of orbitals often changes a share by 10 to 60% of itself, and typically moves a centre by 0.1 eV, or by 0.3 for an early metal's d and 0.7 for a metal's p."}, "notes": ["Our DFT code projects the states on free atoms' orbitals, made orthogonal by Löwdin's method, and our own script averages over energy, so counts and shares are approximate.", "A shell's centre is the mean energy of the middle 80% of its filled states, over all its element's atoms, and its marks are the means around their 10% and 90% points. Its count includes its share of the bonds, so a formally empty shell has one too.", "Energies are from the Fermi level, and states are counted down to −12 eV, or −17 for Zr 4d. A shell may have gaps between its marks, so its centre is a mean and needn't be a level. Weight in a distant band can pull a mark far out, and the centre too.", "Densities of states are of both spins, and are converged to about 5%, except beside narrow peaks and in dips. Those at the Fermi level are averaged over about 0.1 eV, so beside a steep edge they take in its tail.", "The rest of the states lies in shells that aren't named, such as most elements' outer s, or in no orbital, as between the atoms. Most metals' empty p shells aren't projected on, so their neighbours' counts and shares take in part of that weight.", "These states are calculated without spin–orbit coupling, which would split Pt 5d."], "values": {"filled_shells": {"Zr 4d": {"electrons_per_atom": 3.1, "centre_eV": -3.46, "lower_mark_eV": -5.6, "upper_mark_eV": -0.4}, "Pt 5d": {"electrons_per_atom": 9.2, "centre_eV": -3.6, "lower_mark_eV": -5.1, "upper_mark_eV": -2.0}}, "states_at_the_fermi_level_per_eV_per_atom": 0.47, "mean_states_per_eV_per_atom_in_ranges_from_the_fermi_level": {"−1.5 to 0 eV": 0.39, "−0.3 to 0 eV": 0.5, "0 to 0.3 eV": 0.42, "0 to 1.5 eV": 0.42}, "shares_at_the_fermi_level_percent": {"Pt 5d": 32, "Zr 4d": 30, "the rest": 38}, "states_at_the_fermi_level_per_eV_per_atom_of_its_element": {"Zr 4d": 0.85, "Pt 5d": 0.3}}, "structure": {"cell": {"a": 4.579, "c": 11.122}, "sites": [["Mg", "1a", 0, 0, 0], ["Mg", "1b", 0, 0, 0.5], ["Mg", "2d", "1/3", "2/3", 0.1579], ["Zr", "2d", "1/3", "2/3", 0.6694], ["Pt", "2c", 0, 0, 0.2489], ["Pt", "2d", "1/3", "2/3", 0.4121], ["Pt", "2d", "1/3", "2/3", 0.9137]], "relaxed_in": "r²SCAN", "starting_structure": "a calculated one from the Alexandria database"}, "ground_state": {"method": "r²SCAN", "program": "our DFT code", "energy_above_hull_meV_per_atom": 36, "magnetic_order": "none"}, "notes_on_the_results": {"notes": ["Within 1.5 eV of the Fermi level the density of states, per eV and atom and averaged over about 0.1 eV, is highest (0.54) at −0.55 eV. Within 1.5 eV of the Fermi level it is lowest (0.23) at −1.10 eV."]}, "run_times": {"this_property": ["Our DFT code, r²SCAN single point with density of states (12 atoms, 324 k-points, 1,734-point k-mesh for the density of states): 19 s on 16 vCPUs (AMD EPYC)."]}}